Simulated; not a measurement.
{"formula": "Li4Mn(BO3)2", "space_group": "Pnnm", "property": "refractive index and optical absorption", "method": {"name": "r²SCAN+U by independent particles, moved to HSE06's gap, without excitons, local fields, phonons or spin–orbit coupling", "program": "dft", "known_error": "We have no test on magnets, and in our tests on 54 other crystals with direct gaps over 1.2 eV, it missed the refractive index measured below the gap by 3% on average."}, "notes": ["In a magnet one shift for all transitions is crude, and those within an ion's own shell, which colour many such crystals, are missing.", "The onsets share the error of HSE06's gap. We have no test on such salts of divalent manganese, and in our tests on ten ionic halides without moments, to which it gave 4 to 6 eV, HSE06 was 1.1 to 2.6 eV narrower than the measured band gap.", "The remaining notes are on the crystal's structure and ground state.", "In our tests on oxides of divalent Mn or Ni, the gap in r²SCAN with a U was mostly too narrow, by up to 1.8 eV.", "r²SCAN+U can choose the wrong magnetic order, or give one to a crystal that really has none."], "structure": {"cell": {"a": 7.866, "b": 9.225, "c": 3.316}, "sites": [["Li", "4g", 0.1699, 0.4466, 0], ["Li", "4g", 0.4911, 0.7981, 0], ["Mn", "2a", 0, 0, 0], ["B", "4g", 0.2311, 0.703, 0], ["O", "4g", 0.0754, 0.6388, 0], ["O", "4g", 0.2493, 0.8518, 0], ["O", "4g", 0.377, 0.6151, 0]], "relaxed_in": "r²SCAN+U (U = 1.7 eV on Mn)", "starting_structure": "a calculated one from the Materials Project"}, "values": {"refractive_index_at_long_wavelengths": 1.64, "electronic_permittivity": 2.7, "refractive_index_at_589_nm": 1.66, "refractive_index_at_589_nm_by_polarisation": {"along a": 1.69, "along b": 1.67, "along c": 1.62}, "birefringence_at_long_wavelengths": 0.065, "birefringence_at_589_nm": 0.068, "abbe_number": 58, "onset_of_direct_absorption_at_1_per_μm_eV": 5.92, "onset_above_band_gap_eV": 1.01, "onset_of_direct_absorption_at_10_per_μm_eV": 6.92, "direct_absorption_at_589_nm_per_μm": 0, "efficiency_of_an_ideal_solar_cell_0.5_μm_thick_by_direct_absorption_percent": 0.0}, "ground_state": {"method": "r²SCAN+U", "program": "dft", "energy_above_hull_meV_per_atom": 11, "magnetic_order": "antiferromagnetic"}, "notes_on_the_results": {"notes": ["Every transition is moved up by 0.99 eV, which makes the least direct gap 4.92 eV, as in HSE06. That is also its band gap.", "The transition across r²SCAN+U's least direct gap, at Γ, is forbidden or nearly so: its Kane energy 2|p|²/m is under 0.01 eV. The first transition at that point whose mean Kane energy is 1 eV or more lies 1.99 eV higher.", "Direct absorption that is under 1 per μm, but can still matter in a thick piece, begins at the least direct gap of 4.92 eV.", "Some polarisation reaches 1 per μm at 5.88 eV, and at 6.15 eV all of them do, a spread of 0.27 eV. By axis, it is first reached at 6.15 eV along a, 6.14 eV along b and 5.88 eV along c.", "Up to 12 eV, the mean ε₂, smoothed by 0.1 eV, has peaks of 1.4 at 7.5 eV and 3.1 at 9.6 eV."]}, "run_times": {"this_property": ["HSE06 single point with band energies (26 atoms, 24 k-points, bands at 2 k-points, spin-polarised): 44 s on 16 vCPUs (Intel Xeon).", "r²SCAN+U single point with independent-particle optics (26 atoms, 162 k-points, 140 bands, k·p interpolation between the k-points, spin-polarised): 2.1 min on 16 vCPUs (Intel Xeon).", "r²SCAN+U single point with independent-particle optics (26 atoms, 162 k-points, 1 k-point for the optics, 49 empty bands, spin-polarised): 44 s on 16 vCPUs (Intel Xeon).", "Together these used 57 vCPU-minutes."]}}